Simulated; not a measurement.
{"series": "interstitial O in a stack of SiO₂ on Si(111), by its depth at interface 1, Si(111) under SiO₂", "what_changes": "its depth, and with it the local bonds and strain, and the potential of any built-in field, which in a glass is an accident of this small cell", "about": "These values are gathered from the members' own records, and the series may have further members that aren't given here. A pair of members is compared in the methods that have both. The methods disagree on it if two put it in opposite orders, each by more than any stated margin, and it's otherwise too close to tell if one is within that margin. Signs are counted likewise. A percentage is null where the mean size is within the margin. Agreement between methods doesn't show that they're right.", "quantities": [{"quantity": "the formation energy of charge 0, in eV, with atoms exchanged with their elements", "methods_and_checks": ["Plane-wave PAW DFT, with waves that fade out about a cutoff of 510 eV and end at 561, the one k-point (¼, ¼, ¼) and 0.01 eV of Gaussian smearing. The meta-GGA r²SCAN and the screened hybrid HSE06 each relaxed all the atoms, at a fixed lattice. Each cell is a periodic stack of 200 to 350 atoms or so, and a charge's images are corrected for in a model of layered dielectrics. Each charge has the lowest form that a search found near that site with the charge kept at the defect. Where a level lies outside the stack's gap, one of its charges is only metastable, and may lie several eV over a form that gives its carrier to the bands. A layer's band edges are calculated apart, in the same functional on a k-mesh, and lined up by the potential at its inner atoms. They are the bulk material's, and lack a thin layer's confinement, though a monolayer's are those of the lone sheet. A crystal's have r²SCAN's shift from spin–orbit coupling, which nothing else has, and a glass's lie in the tails of its bands. Against 10 measured levels of dangling bonds at Si and SiC under SiO₂, HSE06 was 0.58 eV off on average (28% of the gap). That failed our check, as it did no better between like cases than predicting no change. On Si its +1/0 levels were on average 0.31 eV too low (28%), and its 0/−1 levels 0.13 eV too high (12%). On SiC those of a C adatom over a second-layer C, which may not be the measured centre, were 2.01 eV too high (62%). Against 46 measured levels of main-group defects in bulk crystals, placed in the middle of such stacks' channels, HSE06 gave a value for 43, and was 0.13 eV off on average (7% of the gap). That missed our marks, but beat predicting no change between like cases. Against 24 measured levels of transition metals placed likewise, HSE06 was 0.18 eV off on average (13% of the gap). That passed our check. Against 9 measured levels in insulators, which are less surely assigned, HSE06 gave a value for 7, and was 0.54 eV off on average (8% of the insulator's calculated gap), mostly too low. That missed our marks, but beat predicting no change between like cases. Against 36 measured valence offsets at insulators, HSE06 was 0.73 eV off on average (36% of their size), mostly too low. That missed our marks, but beat predicting no change between like cases. HSE06's isotropic hyperfine couplings were a median of 22% from 9 measured ones. That missed our marks, but beat predicting no change between like cases."], "members": [{"member": "9.0 Å into the Si from interface 2, Si(111) under SiO₂ (started beside Si78)", "HSE06": -2.64, "HISS": -2.88, "r²SCAN": -2.82}, {"member": "2.8 Å into the Si from interface 1, Si(111) under SiO₂ (started beside Si115)", "HSE06": -2.83, "HISS": -3.11, "r²SCAN": -3.01}, {"member": "0.9 Å into the Si from interface 1, Si(111) under SiO₂ (started beside O247)", "note": "In HSE06's charge 0 the added atom has displaced one of the stack's own, which leaves O192 as the interstitial. ", "HSE06": -3.23, "HISS": -3.5, "r²SCAN": -3.38}, {"member": "0.7 Å into the Si from interface 1, Si(111) under SiO₂ (started beside Si138)", "note": "In HSE06's charge −1 and −2 the defect's rebonding has left Si130 short of a bond, about 5 Å away and 1.6 Å into the Si from interface 1, Si(111) under SiO₂. In charge −1 an unpaired electron is centred there. A carrier on such an atom counts as staying at the defect, but the place given and the model of the images don't follow it there. ", "HSE06": -3.45, "HISS": -3.75, "r²SCAN": -3.62}, {"member": "0.6 Å into the Si from interface 1, Si(111) under SiO₂ (started beside O228)", "note": "In HSE06's charge −1 the defect's rebonding has left Si125 short of a bond, about 5 Å away and 1.7 Å into the Si from interface 1, Si(111) under SiO₂. A carrier on such an atom counts as staying at the defect, but the place given and the model of the images don't follow it there. ", "HSE06": -3.76, "HISS": -4.07, "r²SCAN": -3.92}, {"member": "2.9 Å into the amorphous SiO₂ from interface 1, Si(111) under SiO₂ (started beside O208)", "note": "In HSE06 these atoms have left their sites in the clean stack, by up to 1.5 Å: in charge −2, Si186. The energies and levels of such a charge include that rearrangement.", "HSE06": 1.56, "HISS": 1.55, "r²SCAN": 1.51}, {"member": "5.6 Å into the amorphous SiO₂ from interface 2, Si(111) under SiO₂ (started beside O261)", "note": "In HSE06's charge 0, −1 and −2 the added atom has displaced one of the stack's own, which leaves O261 as the interstitial. ", "HSE06": 1.46, "HISS": 1.46, "r²SCAN": 1.35}], "agreement": {"margin": 0.05, "all methods": {"on_each_member's_sign": {"agree": 7, "disagree": 0}, "on_each_pair's_order": {"agree": 21, "disagree": 0}}, "HISS against HSE06": {"on_each_member's_sign": {"agree": 7, "disagree": 0}, "on_each_pair's_order": {"agree": 21, "disagree": 0}, "mean_difference": -0.201, "mean_absolute_difference_as_percent_of_the_mean_size": 7.4, "mean_absolute_difference_in_changes_between_members_as_percent_of_their_mean_size": 5.9}, "r²SCAN against HSE06": {"on_each_member's_sign": {"agree": 7, "disagree": 0}, "on_each_pair's_order": {"agree": 21, "disagree": 0}, "mean_difference": -0.143, "mean_absolute_difference_as_percent_of_the_mean_size": 5.3, "mean_absolute_difference_in_changes_between_members_as_percent_of_their_mean_size": 2.1}}}, {"quantity": "the level 0/−2, in eV over the valence edge of Si", "methods_and_checks": ["Plane-wave PAW DFT, with waves that fade out about a cutoff of 510 eV and end at 561, the one k-point (¼, ¼, ¼) and 0.01 eV of Gaussian smearing. The meta-GGA r²SCAN and the screened hybrid HSE06 each relaxed all the atoms, at a fixed lattice. Each cell is a periodic stack of 200 to 350 atoms or so, and a charge's images are corrected for in a model of layered dielectrics. Each charge has the lowest form that a search found near that site with the charge kept at the defect. Where a level lies outside the stack's gap, one of its charges is only metastable, and may lie several eV over a form that gives its carrier to the bands. A layer's band edges are calculated apart, in the same functional on a k-mesh, and lined up by the potential at its inner atoms. They are the bulk material's, and lack a thin layer's confinement, though a monolayer's are those of the lone sheet. A crystal's have r²SCAN's shift from spin–orbit coupling, which nothing else has, and a glass's lie in the tails of its bands. Against 10 measured levels of dangling bonds at Si and SiC under SiO₂, HSE06 was 0.58 eV off on average (28% of the gap). That failed our check, as it did no better between like cases than predicting no change. On Si its +1/0 levels were on average 0.31 eV too low (28%), and its 0/−1 levels 0.13 eV too high (12%). On SiC those of a C adatom over a second-layer C, which may not be the measured centre, were 2.01 eV too high (62%). Against 46 measured levels of main-group defects in bulk crystals, placed in the middle of such stacks' channels, HSE06 gave a value for 43, and was 0.13 eV off on average (7% of the gap). That missed our marks, but beat predicting no change between like cases. Against 24 measured levels of transition metals placed likewise, HSE06 was 0.18 eV off on average (13% of the gap). That passed our check. Against 9 measured levels in insulators, which are less surely assigned, HSE06 gave a value for 7, and was 0.54 eV off on average (8% of the insulator's calculated gap), mostly too low. That missed our marks, but beat predicting no change between like cases. Against 36 measured valence offsets at insulators, HSE06 was 0.73 eV off on average (36% of their size), mostly too low. That missed our marks, but beat predicting no change between like cases. HSE06's isotropic hyperfine couplings were a median of 22% from 9 measured ones. That missed our marks, but beat predicting no change between like cases."], "members": [{"member": "in charge 0, 0.7 Å into the Si from interface 1, Si(111) under SiO₂; in charge −2, 0.2 Å into the amorphous SiO₂ from interface 1, Si(111) under SiO₂ (started beside Si138)", "note": "In HSE06's charge −1 and −2 the defect's rebonding has left Si130 short of a bond, about 5 Å away and 1.6 Å into the Si from interface 1, Si(111) under SiO₂. In charge −1 an unpaired electron is centred there. A carrier on such an atom counts as staying at the defect, but the place given and the model of the images don't follow it there. ", "HSE06": 2.46, "HISS": 2.85, "TASK": 2.43, "r²SCAN": 2.15}, {"member": "in charge 0, 0.6 Å into the Si from interface 1, Si(111) under SiO₂; in charge −2, 0.6 Å into the amorphous SiO₂ from interface 1, Si(111) under SiO₂ (started beside O228)", "note": "In HSE06's charge −1 the defect's rebonding has left Si125 short of a bond, about 5 Å away and 1.7 Å into the Si from interface 1, Si(111) under SiO₂. A carrier on such an atom counts as staying at the defect, but the place given and the model of the images don't follow it there. ", "HSE06": 2.43, "HISS": 2.83, "TASK": 2.31, "r²SCAN": 2.1}, {"member": "in charge 0, 2.9 Å into the amorphous SiO₂ from interface 1, Si(111) under SiO₂; in charge −2, 3.1 Å into the amorphous SiO₂ from interface 1, Si(111) under SiO₂ (started beside O208)", "note": "In HSE06 these atoms have left their sites in the clean stack, by up to 1.5 Å: in charge −2, Si186. The energies and levels of such a charge include that rearrangement.", "HSE06": 0.12, "HISS": 0.35, "TASK": -0.64, "r²SCAN": -0.34}, {"member": "in charge 0, 5.6 Å into the amorphous SiO₂ from interface 2, Si(111) under SiO₂; in charge −2, 4.1 Å into the amorphous SiO₂ from interface 2, Si(111) under SiO₂ (started beside O261)", "note": "In HSE06's charge 0, −1 and −2 the added atom has displaced one of the stack's own, which leaves O261 as the interstitial. ", "HSE06": 0.07, "HISS": 0.27, "TASK": -0.46, "r²SCAN": -0.29}], "agreement": {"margin": 0.05, "HISS against HSE06": {"on_each_member's_sign": {"agree": 4, "disagree": 0}, "on_each_pair's_order": {"agree": 4, "disagree": 0, "too_close_to_tell": 2}, "mean_difference": 0.305, "mean_absolute_difference_as_percent_of_the_mean_size": 24.0, "mean_absolute_difference_in_changes_between_members_as_percent_of_their_mean_size": 8.0}, "TASK against HSE06": {"on_each_member's_sign": {"agree": 2, "disagree": 2}, "on_each_pair's_order": {"agree": 4, "disagree": 0, "too_close_to_tell": 2}, "mean_difference": -0.36, "mean_absolute_difference_as_percent_of_the_mean_size": 28.3, "mean_absolute_difference_in_changes_between_members_as_percent_of_their_mean_size": 27.4}, "r²SCAN against HSE06": {"on_each_member's_sign": {"agree": 2, "disagree": 2}, "on_each_pair's_order": {"agree": 4, "disagree": 0, "too_close_to_tell": 2}, "mean_difference": -0.365, "mean_absolute_difference_as_percent_of_the_mean_size": 28.7, "mean_absolute_difference_in_changes_between_members_as_percent_of_their_mean_size": 5.1}}}, {"quantity": "the level 0/−1, in eV over the valence edge of Si", "methods_and_checks": ["Plane-wave PAW DFT, with waves that fade out about a cutoff of 510 eV and end at 561, the one k-point (¼, ¼, ¼) and 0.01 eV of Gaussian smearing. The meta-GGA r²SCAN and the screened hybrid HSE06 each relaxed all the atoms, at a fixed lattice. Each cell is a periodic stack of 200 to 350 atoms or so, and a charge's images are corrected for in a model of layered dielectrics. Each charge has the lowest form that a search found near that site with the charge kept at the defect. Where a level lies outside the stack's gap, one of its charges is only metastable, and may lie several eV over a form that gives its carrier to the bands. A layer's band edges are calculated apart, in the same functional on a k-mesh, and lined up by the potential at its inner atoms. They are the bulk material's, and lack a thin layer's confinement, though a monolayer's are those of the lone sheet. A crystal's have r²SCAN's shift from spin–orbit coupling, which nothing else has, and a glass's lie in the tails of its bands. Against 10 measured levels of dangling bonds at Si and SiC under SiO₂, HSE06 was 0.58 eV off on average (28% of the gap). That failed our check, as it did no better between like cases than predicting no change. On Si its +1/0 levels were on average 0.31 eV too low (28%), and its 0/−1 levels 0.13 eV too high (12%). On SiC those of a C adatom over a second-layer C, which may not be the measured centre, were 2.01 eV too high (62%). Against 46 measured levels of main-group defects in bulk crystals, placed in the middle of such stacks' channels, HSE06 gave a value for 43, and was 0.13 eV off on average (7% of the gap). That missed our marks, but beat predicting no change between like cases. Against 24 measured levels of transition metals placed likewise, HSE06 was 0.18 eV off on average (13% of the gap). That passed our check. Against 9 measured levels in insulators, which are less surely assigned, HSE06 gave a value for 7, and was 0.54 eV off on average (8% of the insulator's calculated gap), mostly too low. That missed our marks, but beat predicting no change between like cases. Against 36 measured valence offsets at insulators, HSE06 was 0.73 eV off on average (36% of their size), mostly too low. That missed our marks, but beat predicting no change between like cases. HSE06's isotropic hyperfine couplings were a median of 22% from 9 measured ones. That missed our marks, but beat predicting no change between like cases."], "members": [{"member": "in charge 0, 0.7 Å into the Si from interface 1, Si(111) under SiO₂; in charge −1, 0.2 Å into the amorphous SiO₂ from interface 1, Si(111) under SiO₂ (started beside Si138)", "note": "In HSE06 these two charges are never the lowest together. In HSE06's charge −1 and −2 the defect's rebonding has left Si130 short of a bond, about 5 Å away and 1.6 Å into the Si from interface 1, Si(111) under SiO₂. In charge −1 an unpaired electron is centred there. A carrier on such an atom counts as staying at the defect, but the place given and the model of the images don't follow it there. ", "HSE06": 3.58, "HISS": 4.01, "TASK": 3.61, "r²SCAN": 3.19}, {"member": "in charge 0, 0.6 Å into the Si from interface 1, Si(111) under SiO₂; in charge −1, 0.2 Å into the amorphous SiO₂ from interface 1, Si(111) under SiO₂ (started beside O228)", "note": "In HSE06 these two charges are never the lowest together. In HSE06's charge −1 the defect's rebonding has left Si125 short of a bond, about 5 Å away and 1.7 Å into the Si from interface 1, Si(111) under SiO₂. A carrier on such an atom counts as staying at the defect, but the place given and the model of the images don't follow it there. ", "HSE06": 3.62, "HISS": 4.13, "TASK": 3.63, "r²SCAN": 3.2}, {"member": "in charge 0, 2.9 Å into the amorphous SiO₂ from interface 1, Si(111) under SiO₂; in charge −1, 3.1 Å into the amorphous SiO₂ from interface 1, Si(111) under SiO₂ (started beside O208)", "note": "In HSE06 these two charges are never the lowest together. In HSE06 these atoms have left their sites in the clean stack, by up to 1.5 Å: in charge −2, Si186. The energies and levels of such a charge include that rearrangement.", "HSE06": 0.6, "HISS": 0.72, "TASK": 0.09, "r²SCAN": 0.08}, {"member": "in charge 0, 5.6 Å into the amorphous SiO₂ from interface 2, Si(111) under SiO₂; in charge −1, 5.5 Å into the amorphous SiO₂ from interface 2, Si(111) under SiO₂ (started beside O261)", "note": "In HSE06 these two charges are never the lowest together. In HSE06's charge 0, −1 and −2 the added atom has displaced one of the stack's own, which leaves O261 as the interstitial. ", "HSE06": 0.28, "HISS": 0.41, "TASK": -0.5, "r²SCAN": -0.21}], "agreement": {"margin": 0.05, "HISS against HSE06": {"on_each_member's_sign": {"agree": 4, "disagree": 0}, "on_each_pair's_order": {"agree": 5, "disagree": 0, "too_close_to_tell": 1}, "mean_difference": 0.297, "mean_absolute_difference_as_percent_of_the_mean_size": 14.7, "mean_absolute_difference_in_changes_between_members_as_percent_of_their_mean_size": 11.3}, "TASK against HSE06": {"on_each_member's_sign": {"agree": 3, "disagree": 1}, "on_each_pair's_order": {"agree": 5, "disagree": 0, "too_close_to_tell": 1}, "mean_difference": -0.313, "mean_absolute_difference_as_percent_of_the_mean_size": 16.5, "mean_absolute_difference_in_changes_between_members_as_percent_of_their_mean_size": 22.7}, "r²SCAN against HSE06": {"on_each_member's_sign": {"agree": 3, "disagree": 1}, "on_each_pair's_order": {"agree": 5, "disagree": 0, "too_close_to_tell": 1}, "mean_difference": -0.455, "mean_absolute_difference_as_percent_of_the_mean_size": 22.5, "mean_absolute_difference_in_changes_between_members_as_percent_of_their_mean_size": 3.5}}}, {"quantity": "the formation energy of charge −2, in eV, with atoms exchanged with their elements and the Fermi level at the valence edge of Si", "methods_and_checks": ["Plane-wave PAW DFT, with waves that fade out about a cutoff of 510 eV and end at 561, the one k-point (¼, ¼, ¼) and 0.01 eV of Gaussian smearing. The meta-GGA r²SCAN and the screened hybrid HSE06 each relaxed all the atoms, at a fixed lattice. Each cell is a periodic stack of 200 to 350 atoms or so, and a charge's images are corrected for in a model of layered dielectrics. Each charge has the lowest form that a search found near that site with the charge kept at the defect. Where a level lies outside the stack's gap, one of its charges is only metastable, and may lie several eV over a form that gives its carrier to the bands. A layer's band edges are calculated apart, in the same functional on a k-mesh, and lined up by the potential at its inner atoms. They are the bulk material's, and lack a thin layer's confinement, though a monolayer's are those of the lone sheet. A crystal's have r²SCAN's shift from spin–orbit coupling, which nothing else has, and a glass's lie in the tails of its bands. Against 10 measured levels of dangling bonds at Si and SiC under SiO₂, HSE06 was 0.58 eV off on average (28% of the gap). That failed our check, as it did no better between like cases than predicting no change. On Si its +1/0 levels were on average 0.31 eV too low (28%), and its 0/−1 levels 0.13 eV too high (12%). On SiC those of a C adatom over a second-layer C, which may not be the measured centre, were 2.01 eV too high (62%). Against 46 measured levels of main-group defects in bulk crystals, placed in the middle of such stacks' channels, HSE06 gave a value for 43, and was 0.13 eV off on average (7% of the gap). That missed our marks, but beat predicting no change between like cases. Against 24 measured levels of transition metals placed likewise, HSE06 was 0.18 eV off on average (13% of the gap). That passed our check. Against 9 measured levels in insulators, which are less surely assigned, HSE06 gave a value for 7, and was 0.54 eV off on average (8% of the insulator's calculated gap), mostly too low. That missed our marks, but beat predicting no change between like cases. Against 36 measured valence offsets at insulators, HSE06 was 0.73 eV off on average (36% of their size), mostly too low. That missed our marks, but beat predicting no change between like cases. HSE06's isotropic hyperfine couplings were a median of 22% from 9 measured ones. That missed our marks, but beat predicting no change between like cases."], "members": [{"member": "0.2 Å into the amorphous SiO₂ from interface 1, Si(111) under SiO₂ (started beside Si138)", "note": "In HSE06's charge −1 and −2 the defect's rebonding has left Si130 short of a bond, about 5 Å away and 1.6 Å into the Si from interface 1, Si(111) under SiO₂. In charge −1 an unpaired electron is centred there. A carrier on such an atom counts as staying at the defect, but the place given and the model of the images don't follow it there. ", "HSE06": 1.47, "HISS": 1.95, "r²SCAN": 0.69}, {"member": "0.6 Å into the amorphous SiO₂ from interface 1, Si(111) under SiO₂ (started beside O228)", "note": "In HSE06's charge −1 the defect's rebonding has left Si125 short of a bond, about 5 Å away and 1.7 Å into the Si from interface 1, Si(111) under SiO₂. A carrier on such an atom counts as staying at the defect, but the place given and the model of the images don't follow it there. ", "HSE06": 1.1, "HISS": 1.59, "r²SCAN": 0.27}, {"member": "3.1 Å into the amorphous SiO₂ from interface 1, Si(111) under SiO₂ (started beside O208)", "note": "In HSE06 these atoms have left their sites in the clean stack, by up to 1.5 Å: in charge −2, Si186. The energies and levels of such a charge include that rearrangement.", "HSE06": 1.81, "HISS": 2.26, "r²SCAN": 0.83}, {"member": "4.1 Å into the amorphous SiO₂ from interface 2, Si(111) under SiO₂ (started beside O261)", "note": "In HSE06's charge 0, −1 and −2 the added atom has displaced one of the stack's own, which leaves O261 as the interstitial. ", "HSE06": 1.6, "HISS": 1.99, "r²SCAN": 0.78}], "agreement": {"margin": 0.05, "all methods": {"on_each_member's_sign": {"agree": 4, "disagree": 0}, "on_each_pair's_order": {"agree": 4, "disagree": 0, "too_close_to_tell": 2}}, "HISS against HSE06": {"on_each_member's_sign": {"agree": 4, "disagree": 0}, "on_each_pair's_order": {"agree": 5, "disagree": 0, "too_close_to_tell": 1}, "mean_difference": 0.452, "mean_absolute_difference_as_percent_of_the_mean_size": 30.3, "mean_absolute_difference_in_changes_between_members_as_percent_of_their_mean_size": 14.6}, "r²SCAN against HSE06": {"on_each_member's_sign": {"agree": 4, "disagree": 0}, "on_each_pair's_order": {"agree": 5, "disagree": 0, "too_close_to_tell": 1}, "mean_difference": -0.853, "mean_absolute_difference_as_percent_of_the_mean_size": 57.0, "mean_absolute_difference_in_changes_between_members_as_percent_of_their_mean_size": 27.0}}}, {"quantity": "the level −1/−2, in eV over the valence edge of Si", "methods_and_checks": ["Plane-wave PAW DFT, with waves that fade out about a cutoff of 510 eV and end at 561, the one k-point (¼, ¼, ¼) and 0.01 eV of Gaussian smearing. The meta-GGA r²SCAN and the screened hybrid HSE06 each relaxed all the atoms, at a fixed lattice. Each cell is a periodic stack of 200 to 350 atoms or so, and a charge's images are corrected for in a model of layered dielectrics. Each charge has the lowest form that a search found near that site with the charge kept at the defect. Where a level lies outside the stack's gap, one of its charges is only metastable, and may lie several eV over a form that gives its carrier to the bands. A layer's band edges are calculated apart, in the same functional on a k-mesh, and lined up by the potential at its inner atoms. They are the bulk material's, and lack a thin layer's confinement, though a monolayer's are those of the lone sheet. A crystal's have r²SCAN's shift from spin–orbit coupling, which nothing else has, and a glass's lie in the tails of its bands. Against 10 measured levels of dangling bonds at Si and SiC under SiO₂, HSE06 was 0.58 eV off on average (28% of the gap). That failed our check, as it did no better between like cases than predicting no change. On Si its +1/0 levels were on average 0.31 eV too low (28%), and its 0/−1 levels 0.13 eV too high (12%). On SiC those of a C adatom over a second-layer C, which may not be the measured centre, were 2.01 eV too high (62%). Against 46 measured levels of main-group defects in bulk crystals, placed in the middle of such stacks' channels, HSE06 gave a value for 43, and was 0.13 eV off on average (7% of the gap). That missed our marks, but beat predicting no change between like cases. Against 24 measured levels of transition metals placed likewise, HSE06 was 0.18 eV off on average (13% of the gap). That passed our check. Against 9 measured levels in insulators, which are less surely assigned, HSE06 gave a value for 7, and was 0.54 eV off on average (8% of the insulator's calculated gap), mostly too low. That missed our marks, but beat predicting no change between like cases. Against 36 measured valence offsets at insulators, HSE06 was 0.73 eV off on average (36% of their size), mostly too low. That missed our marks, but beat predicting no change between like cases. HSE06's isotropic hyperfine couplings were a median of 22% from 9 measured ones. That missed our marks, but beat predicting no change between like cases."], "members": [{"member": "in charge −1, 0.2 Å into the amorphous SiO₂ from interface 1, Si(111) under SiO₂; in charge −2, 0.2 Å into the amorphous SiO₂ from interface 1, Si(111) under SiO₂ (started beside Si138)", "note": "In HSE06 these two charges are never the lowest together. In HSE06's charge −1 and −2 the defect's rebonding has left Si130 short of a bond, about 5 Å away and 1.6 Å into the Si from interface 1, Si(111) under SiO₂. In charge −1 an unpaired electron is centred there. A carrier on such an atom counts as staying at the defect, but the place given and the model of the images don't follow it there. ", "HSE06": 1.34, "HISS": 1.7, "TASK": 1.24, "r²SCAN": 1.11}, {"member": "in charge −1, 0.2 Å into the amorphous SiO₂ from interface 1, Si(111) under SiO₂; in charge −2, 0.6 Å into the amorphous SiO₂ from interface 1, Si(111) under SiO₂ (started beside O228)", "note": "In HSE06 these two charges are never the lowest together. In HSE06's charge −1 the defect's rebonding has left Si125 short of a bond, about 5 Å away and 1.7 Å into the Si from interface 1, Si(111) under SiO₂. A carrier on such an atom counts as staying at the defect, but the place given and the model of the images don't follow it there. ", "HSE06": 1.24, "HISS": 1.53, "TASK": 1.0, "r²SCAN": 0.99}, {"member": "in charge −1, 3.1 Å into the amorphous SiO₂ from interface 1, Si(111) under SiO₂; in charge −2, 3.1 Å into the amorphous SiO₂ from interface 1, Si(111) under SiO₂ (started beside O208)", "note": "In HSE06 these two charges are never the lowest together. In HSE06 these atoms have left their sites in the clean stack, by up to 1.5 Å: in charge −2, Si186. The energies and levels of such a charge include that rearrangement.", "HSE06": -0.36, "HISS": -0.01, "TASK": -1.36, "r²SCAN": -0.76}, {"member": "in charge −1, 5.5 Å into the amorphous SiO₂ from interface 2, Si(111) under SiO₂; in charge −2, 4.1 Å into the amorphous SiO₂ from interface 2, Si(111) under SiO₂ (started beside O261)", "note": "In HSE06 these two charges are never the lowest together. In HSE06's charge 0, −1 and −2 the added atom has displaced one of the stack's own, which leaves O261 as the interstitial. ", "HSE06": -0.14, "HISS": 0.12, "TASK": -0.43, "r²SCAN": -0.37}], "agreement": {"margin": 0.05, "HISS against HSE06": {"on_each_member's_sign": {"agree": 2, "disagree": 1, "too_close_to_tell": 1}, "on_each_pair's_order": {"agree": 6, "disagree": 0}, "mean_difference": 0.315, "mean_absolute_difference_as_percent_of_the_mean_size": 40.9, "mean_absolute_difference_in_changes_between_members_as_percent_of_their_mean_size": 5.6}, "TASK against HSE06": {"on_each_member's_sign": {"agree": 4, "disagree": 0}, "on_each_pair's_order": {"agree": 6, "disagree": 0}, "mean_difference": -0.408, "mean_absolute_difference_as_percent_of_the_mean_size": 52.9, "mean_absolute_difference_in_changes_between_members_as_percent_of_their_mean_size": 42.4}, "r²SCAN against HSE06": {"on_each_member's_sign": {"agree": 4, "disagree": 0}, "on_each_pair's_order": {"agree": 6, "disagree": 0}, "mean_difference": -0.277, "mean_absolute_difference_as_percent_of_the_mean_size": 36.0, "mean_absolute_difference_in_changes_between_members_as_percent_of_their_mean_size": 8.2}}}, {"quantity": "the formation energy of charge −1, in eV, with atoms exchanged with their elements and the Fermi level at the valence edge of Si", "methods_and_checks": ["Plane-wave PAW DFT, with waves that fade out about a cutoff of 510 eV and end at 561, the one k-point (¼, ¼, ¼) and 0.01 eV of Gaussian smearing. The meta-GGA r²SCAN and the screened hybrid HSE06 each relaxed all the atoms, at a fixed lattice. Each cell is a periodic stack of 200 to 350 atoms or so, and a charge's images are corrected for in a model of layered dielectrics. Each charge has the lowest form that a search found near that site with the charge kept at the defect. Where a level lies outside the stack's gap, one of its charges is only metastable, and may lie several eV over a form that gives its carrier to the bands. A layer's band edges are calculated apart, in the same functional on a k-mesh, and lined up by the potential at its inner atoms. They are the bulk material's, and lack a thin layer's confinement, though a monolayer's are those of the lone sheet. A crystal's have r²SCAN's shift from spin–orbit coupling, which nothing else has, and a glass's lie in the tails of its bands. Against 10 measured levels of dangling bonds at Si and SiC under SiO₂, HSE06 was 0.58 eV off on average (28% of the gap). That failed our check, as it did no better between like cases than predicting no change. On Si its +1/0 levels were on average 0.31 eV too low (28%), and its 0/−1 levels 0.13 eV too high (12%). On SiC those of a C adatom over a second-layer C, which may not be the measured centre, were 2.01 eV too high (62%). Against 46 measured levels of main-group defects in bulk crystals, placed in the middle of such stacks' channels, HSE06 gave a value for 43, and was 0.13 eV off on average (7% of the gap). That missed our marks, but beat predicting no change between like cases. Against 24 measured levels of transition metals placed likewise, HSE06 was 0.18 eV off on average (13% of the gap). That passed our check. Against 9 measured levels in insulators, which are less surely assigned, HSE06 gave a value for 7, and was 0.54 eV off on average (8% of the insulator's calculated gap), mostly too low. That missed our marks, but beat predicting no change between like cases. Against 36 measured valence offsets at insulators, HSE06 was 0.73 eV off on average (36% of their size), mostly too low. That missed our marks, but beat predicting no change between like cases. HSE06's isotropic hyperfine couplings were a median of 22% from 9 measured ones. That missed our marks, but beat predicting no change between like cases."], "members": [{"member": "0.2 Å into the amorphous SiO₂ from interface 1, Si(111) under SiO₂ (started beside Si138)", "note": "In HSE06's charge −1 and −2 the defect's rebonding has left Si130 short of a bond, about 5 Å away and 1.6 Å into the Si from interface 1, Si(111) under SiO₂. In charge −1 an unpaired electron is centred there. A carrier on such an atom counts as staying at the defect, but the place given and the model of the images don't follow it there. ", "HSE06": 0.13, "HISS": 0.26, "r²SCAN": -0.43}, {"member": "0.2 Å into the amorphous SiO₂ from interface 1, Si(111) under SiO₂ (started beside O228)", "note": "In HSE06's charge −1 the defect's rebonding has left Si125 short of a bond, about 5 Å away and 1.7 Å into the Si from interface 1, Si(111) under SiO₂. A carrier on such an atom counts as staying at the defect, but the place given and the model of the images don't follow it there. ", "HSE06": -0.14, "HISS": 0.06, "r²SCAN": -0.72}, {"member": "3.1 Å into the amorphous SiO₂ from interface 1, Si(111) under SiO₂ (started beside O208)", "note": "In HSE06 these atoms have left their sites in the clean stack, by up to 1.5 Å: in charge −2, Si186. The energies and levels of such a charge include that rearrangement.", "HSE06": 2.16, "HISS": 2.27, "r²SCAN": 1.59}, {"member": "5.5 Å into the amorphous SiO₂ from interface 2, Si(111) under SiO₂ (started beside O261)", "note": "In HSE06's charge 0, −1 and −2 the added atom has displaced one of the stack's own, which leaves O261 as the interstitial. ", "HSE06": 1.73, "HISS": 1.87, "r²SCAN": 1.14}], "agreement": {"margin": 0.05, "all methods": {"on_each_member's_sign": {"agree": 2, "disagree": 2}, "on_each_pair's_order": {"agree": 6, "disagree": 0}}, "HISS against HSE06": {"on_each_member's_sign": {"agree": 3, "disagree": 1}, "on_each_pair's_order": {"agree": 6, "disagree": 0}, "mean_difference": 0.145, "mean_absolute_difference_as_percent_of_the_mean_size": 13.9, "mean_absolute_difference_in_changes_between_members_as_percent_of_their_mean_size": 3.3}, "r²SCAN against HSE06": {"on_each_member's_sign": {"agree": 3, "disagree": 1}, "on_each_pair's_order": {"agree": 6, "disagree": 0}, "mean_difference": -0.575, "mean_absolute_difference_as_percent_of_the_mean_size": 55.3, "mean_absolute_difference_in_changes_between_members_as_percent_of_their_mean_size": 1.2}}}]}